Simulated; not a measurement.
{"formula": "Sr2InBi2", "space_group": "Cmc2_1", "property": "relaxed structure and formation energy", "method": {"name": "r²SCAN+rVV10", "program": "our DFT code"}, "notes": ["A learned potential took the relaxation's first steps, and DFT finished it. No distortion of lower symmetry was looked for, except any that an order of spins or orbitals brings, so the crystal may be unstable against one.", "The hull is built from a list of measured and predicted phases of these elements, in the same method. Most of those were relaxed by a learned potential and then loosely by DFT, which in a few left the potential's cell as it was.", "Without spin–orbit coupling, which lowers free atoms of Tl, Pb, Bi and Po, the cohesive energy is too high.", "The states at the Fermi level are averaged over about 0.1 eV.", "A label such as Sr1 counts that element's sites, in the structure's order.", "The formation energy is relative to fcc Sr (ferromagnetic in r²SCAN+rVV10, unlike the real metal; the moments lower that metal by about 8 meV per Sr atom), fcc In and rhombohedral Bi.", "Our list of phases has no other structure of this formula, so none was compared."], "structure": {"cell": {"a": 5.402, "b": 17.634, "c": 7.441}, "sites": [["Sr", "4a", 0, 0.0106, 0], ["Sr", "4a", 0, 0.2062, 0.2836], ["In", "4a", 0, 0.4006, 0.1763], ["Bi", "4a", 0, 0.1683, 0.7516], ["Bi", "4a", 0, 0.4269, 0.7633]], "relaxed_in": "r²SCAN+rVV10", "before_relaxation": {"source": "a calculated one from the Alexandria database", "space_group": "Cmc2_1", "cell": {"a": 5.486, "b": 17.778, "c": 7.557}, "sites": [["Sr", "4a", 0, 0.0102, 0], ["Sr", "4a", 0, 0.2066, 0.2897], ["In", "4a", 0, 0.4001, 0.1771], ["Bi", "4a", 0, 0.168, 0.7516], ["Bi", "4a", 0, 0.4263, 0.7625]]}}, "values": {"formation_energy_eV_per_atom": -0.786, "energy_above_hull_meV_per_atom": 84, "cohesive_energy_eV_per_atom": 3.11, "band_gap_eV": 0.0, "states_at_fermi_level_per_eV_per_atom": 0.21, "unenhanced_sommerfeld_coefficient_mJ_per_K2_per_mol_of_atoms": 0.49, "density_g_per_cm3": 6.63, "volume_Å3_per_atom": 35.44, "magnetic_order": "none", "formation_energy_with_spin_orbit_eV_per_atom": -0.767, "band_gap_with_spin_orbit_eV": 0.0, "states_at_fermi_level_with_spin_orbit_per_eV_per_atom": 0.25, "dimensions_of_bonding": 3, "is_polar": true, "nearest_neighbours_Å": {"In–Bi": 3.01, "Sr–Bi": 3.34}, "neighbours": {"Sr1": "6 Bi at 3.34 to 3.67 Å, 4 In (2 at 3.58 and 2 at 3.94 Å) and 4 Sr (2 at 3.74, 1 at 4.04 and 1 at 4.15 Å)", "Sr2": "6 Bi (5 at 3.50 to 3.58 and 1 at 4.01 Å), 1 In at 3.52 Å and 2 Sr at 4.04 and 4.15 Å", "In": "4 Bi (2 at 3.01 and 2 at 3.11 Å) and 5 Sr (1 at 3.52, 2 at 3.58 and 2 at 3.94 Å)", "Bi1": "2 In at 3.01 Å (127° apart) and 6 Sr at 3.34 to 4.01 Å", "Bi2": "2 In at 3.11 Å (111° apart) and 6 Sr (2 at 3.51, 2 at 3.55 and 2 at 3.58 Å)"}, "lowest_mixture_of_other_formulas": [{"formula": "Sr3InBi3", "space_group": "Pnma", "share_of_atoms": 0.7, "formation_energy_eV_per_atom": -0.929, "structure_is_by_analogy": true}, {"formula": "Sr5In2Bi6", "space_group": "Pbam", "share_of_atoms": 0.217, "formation_energy_eV_per_atom": -0.859, "structure_is_from": "the Materials Project"}, {"formula": "SrIn4", "space_group": "I4/mmm", "share_of_atoms": 0.083, "formation_energy_eV_per_atom": -0.404, "structure_is_from": "the Materials Project"}], "energy_above_that_mixture_meV_per_atom": 84}, "notes_on_the_results": {"notes": ["The values with spin–orbit coupling rest on a further run, with no atom moved. All the others leave it out. In our tests on six compounds, our DFT code and VASP differed by 0.01 eV per atom on average in the coupling's effect on the formation energy. The coupling's change in the states at the Fermi level is only rough, above all near a band's edge, since its tetrahedra aren't corrected for the bands' curvature.", "No moments survive from a start with parallel spins.", "Its electrons could fill whole bands, but these overlap the next by at least 1.64 eV."], "on_the_method": {"known_error": "On compounds with a large volume per atom in our tests, it missed measured formation enthalpies by 0.06 eV per atom and volumes by 1.7% on average. Its competing phases and elements may have used any of our builds. Put on one zero, their energies agreed within 0.13 meV per atom in nine of ten, but about one magnetic run in fifty ended in another state."}}, "run_times": {"relaxation_and_ground_state": ["The learned potential PET-MAD, first guess at the structure, which DFT may not use (10 atoms): 9 s on 4 vCPUs (Intel Xeon).", "Our DFT code, r²SCAN+rVV10 single point, 2 runs (10 atoms): 23 s (120 k-points, light settings) and 37 s (36 k-points, spin-polarised) on 4 vCPUs (Intel Xeon).", "Our DFT code, r²SCAN+rVV10 single point (10 atoms, 120 k-points, spin-polarised, light settings): 15 s on 16 vCPUs (Intel Xeon).", "Our DFT code, r²SCAN+rVV10 relaxation, 2 runs (10 atoms): 25 s (270 k-points, 2 steps) and 44 s (135 k-points, 10 steps) on 16 vCPUs (Intel Xeon).", "Our DFT code, r²SCAN+rVV10 single point with band energies (10 atoms, 144 k-points, bands at 116 k-points): 48 s on 16 vCPUs (Intel Xeon).", "Our DFT code, r²SCAN+rVV10 single point with density of states (10 atoms, 48 k-points, 384-point k-mesh for the density of states): 11 s on 16 vCPUs (Intel Xeon).", "Our DFT code, r²SCAN+rVV10+SOC single point with density of states (10 atoms, 48 k-points, 384-point k-mesh for the density of states): 54 s on 16 vCPUs (Intel Xeon).", "Together these used 57 vCPU-minutes."]}}